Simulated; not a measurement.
{"formula": "NiPS3", "space_group": "C2/m", "property": "the gap and the moments in HISS, a hybrid with two range separations", "method": {"name": "a middle-range hybrid, starting from the crystal as relaxed in r²SCAN+rVV10", "program": "dft", "run_in": "HISS", "in_general": "HISS has exact exchange only at middle range (Lucero et al., 2012). Spin–orbit coupling and zero-point motion are left out. Allowing for those, in our tests it usually beat HSE06 in main-group semiconductors above 1.5 eV (tetrahedral ones mostly within 0.3), copper and silver halides, and wide-gap ionic crystals, though there it stays too narrow. Narrower gaps were too wide, and transition-metal oxides' by up to 3 eV. The DFT code gives the levels and the moments, and our own scripts find the band edges among them.", "caveats": ["The authors of HISS fitted its three parameters partly to the band gaps of a small set of solids, and this crystal may have been among them."]}, "notes": ["The DFT code calculated the crystal as relaxed in r²SCAN+rVV10, with no atom moved and in its magnetic order, in HISS, which has exact exchange only at middle range, on PBE: at most 36%, where two electrons are 0.8 Å apart, and none where they meet or are far apart."], "structure": {"cell": {"a": 5.806, "b": 10.053, "c": 6.628, "beta": 106.88}, "sites": [["Ni", "4g", 0, 0.1666, 0], ["P", "4i", 0.4424, 0, 0.8295], ["S", "4i", 0.2384, 0, 0.241], ["S", "8j", 0.2516, 0.3287, 0.2403]], "relaxed_in": "r²SCAN+rVV10", "starting_structure": "a calculated one from the Materials Project"}, "values": {"band_gap_by_HISS_in_eV": 3.63, "excess_of_the_least_direct_gap_over_the_band_gap_by_HISS_in_eV": 0.06}, "notes_on_the_results": {"notes": ["Band gap (HISS): 3.63 eV, indirect. The least direct gap is 3.69 eV. That is in the zone of the magnetic cell, which is twice as large as the crystal's primitive cell and folds its bands. r²SCAN+rVV10's own gap is 1.54 eV, and its least direct gap is 1.64 eV.", "Moments in HISS: Ni 1.59 (1.39 before) μB, with a net moment of 0.00 μB per formula unit."]}, "run_times": {"this_calculation": ["HISS single point with band energies (20 atoms, 18 k-points, bands at 12 k-points, spin-polarised): 7.4 min on 16 vCPUs (AMD EPYC)."]}}